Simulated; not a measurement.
{"formula": "C11H15NO2", "space_group": "P2_1", "property": "orbital make-up of the electronic states", "method": {"name": "r²SCAN+rVV10, with Löwdin's projections of the states", "program": "our DFT code", "known_error": "In our tests on 61 crystals, our DFT code and VASP agreed within 0.05 eV on a centre and 1 point on a share nine times in ten, but another choice of orbitals often changes a share by 10 to 60% of itself, and typically moves a centre by 0.1 eV, or by 0.3 for an early metal's d and 0.7 for a metal's p."}, "notes": ["Our DFT code projects the states on free atoms' orbitals, made orthogonal by Löwdin's method, and our own script averages over energy, so counts and shares are approximate.", "A shell's centre is the mean energy of the middle 80% of its filled states, over all its element's atoms, and its marks are the means around their 10% and 90% points. Its count includes its share of the bonds, so a formally empty shell has one too.", "What a shell has below the lowest energy that is counted, as in the 2s bands of N, O and F, is left out, so its count can be short.", "Energies are from the valence-band top, and states are counted down to −12 eV. A shell may have gaps between its marks, so its centre is a mean and needn't be a level. Weight in a distant band can pull a mark far out, and the centre too.", "The shares of the highest filled and the lowest empty state are means over any states that are degenerate with them. Those within 0.3 eV can differ, since a flatter band nearby can outweigh that state.", "The rest of the states lies in shells that aren't named, such as most elements' outer s, or in no orbital, as between the atoms.", "The remaining notes are on the crystal's structure and ground state.", "In a crystal of molecules, the gap in r²SCAN+rVV10 was typically 35 to 45% narrower than by G₀W₀ in our tests."], "values": {"filled_shells": {"C 2p": {"electrons_per_atom": 2.8, "centre_eV": -4.6, "lower_mark_eV": -8.9, "upper_mark_eV": -0.9}, "H 1s": {"electrons_per_atom": 0.7, "centre_eV": -5.31, "lower_mark_eV": -9.6, "upper_mark_eV": -1.7}, "O 2p": {"electrons_per_atom": 4.8, "centre_eV": -3.46, "lower_mark_eV": -8.1, "upper_mark_eV": -0.4}, "N 2p": {"electrons_per_atom": 3.4, "centre_eV": -3.81, "lower_mark_eV": -8.8, "upper_mark_eV": -0.1}}, "shares_within_0.3_eV_of_the_valence_band_top_percent": {"N 2p": 40, "C 2p": 20, "O 2p": 17, "H 1s": 17, "the rest": 5}, "shares_within_0.3_eV_of_the_conduction_band_bottom_percent": {"C 2p": 87, "H 1s": 5, "the rest": 8}, "shares_of_the_highest_filled_state_percent": {"N 2p": 45, "H 1s": 19, "C 2p": 17, "O 2p": 14, "the rest": 5}, "shares_of_the_lowest_empty_state_percent": {"C 2p": 85, "H 1s": 6, "the rest": 8}}, "structure": {"cell": {"a": 5.877, "b": 8.014, "c": 10.04, "beta": 97.16}, "sites": [["C", "2a", 0.031, -0.0071, 0.4388], ["C", "2a", 0.0574, 0.8484, 0.7912], ["C", "2a", 0.1151, 0.1326, 0.3553], ["C", "2a", 0.2155, 0.4566, 0.6285], ["C", "2a", 0.2194, 0.0922, 0.9249], ["C", "2a", 0.2394, 0.9803, 0.8199], ["C", "2a", 0.2576, 0.5906, 0.7379], ["C", "2a", 0.378, 0.2194, 0.9545], ["C", "2a", 0.4206, 0, 0.7444], ["C", "2a", 0.4213, 0.6287, 0.2273], ["C", "2a", 0.4409, 0.7376, 0.1218], ["H", "2a", 0.0169, 0.0383, 0.5406], ["H", "2a", 0.0318, 0.7858, 0.8863], ["H", "2a", 0.1049, 0.4105, 0.2438], ["H", "2a", 0.0765, 0.0785, 0.9831], ["H", "2a", 0.1888, 0.0773, 0.2692], ["H", "2a", 0.1689, 0.7986, 0.5314], ["H", "2a", 0.2226, 0.3313, 0.6722], ["H", "2a", 0.2425, 0.2141, 0.4106], ["H", "2a", 0.2161, 0.5416, 0.8347], ["H", "2a", 0.2868, 0.6464, 0.2906], ["H", "2a", 0.3188, 0.8384, 0.1003], ["H", "2a", 0.361, 0.3054, 0.0362], ["H", "2a", 0.4343, 0.6351, 0.7523], ["H", "2a", 0.4393, 0.9167, 0.6617], ["H", "2a", 0.5153, 0.4216, 0.56], ["O", "2a", 0.1816, 0.8546, 0.4441], ["O", "2a", 0.3658, 0.4707, 0.5289], ["N", "2a", 0.0958, 0.7244, 0.6905]], "relaxed_in": "r²SCAN+rVV10", "starting_structure": "a measured one from the Crystallography Open Database"}, "ground_state": {"method": "r²SCAN+rVV10", "program": "our DFT code", "energy_above_hull_meV_per_atom": 166, "magnetic_order": "none"}, "notes_on_the_results": {"notes": ["The remaining notes are on the crystal's structure and ground state.", "Its volume ends 7% smaller than in the measured structure from which it began. The calculation leaves out thermal and zero-point expansion."]}, "run_times": {"this_property": ["Our DFT code, r²SCAN+rVV10 single point with density of states (58 atoms, 45 k-points, 420-point k-mesh for the density of states): 3.4 min on 16 vCPUs (Intel Xeon)."]}}